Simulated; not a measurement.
{"formula": "Sc4Zr3O12", "space_group": "P-1", "property": "lattice thermal conductivity", "of": {"temperature_K": 300}, "method": {"name": "the phonons' Boltzmann equation with three-phonon, four-phonon and isotope scattering, and wave-like tunnelling between branches, on forces from r²SCAN", "program": "The DFT code, phono3py 4.13 and FourPhonon 1.3, with our own scripts for the force constants", "known_error": "In our test of r²SCAN near 300 K on 44 crystals that are bonded in three dimensions, it lay typically 13% above single crystals' measured values and 50% above polycrystals', and one in ten was off by a factor of 2."}, "notes": ["The crystal is taken as perfectly ordered, and any mixing of its elements on one kind of site, as in a solid solution, would usually lower the conductivity, and greatly if their masses differ widely.", "The conductivity is a mean over directions, for the perfect lattice as it is at 0 K, whether or not that survives to this temperature.", "The force constants were fitted to the forces in 142 randomly displaced supercells, with Born charges found by perturbation theory with r²SCAN.", "The strongest bonds set the cubic forces' share, which says little of a loosely held atom.", "The carriers' medians are weighted by the heat that each mode carries, and that of the free path needn't be the product of the other two. These medians follow whichever modes still carry the heat, so more scattering can raise them.", "Branches are counted from the lowest at each wavevector.", "The phonons' mesh has 147 wavevectors, and a listed mode's share of the heat is that of all its equivalent wavevectors together. The modes nearest Γ also stand for the longer waves that the mesh misses, so their shares, and those of the lowest frequencies, depend on the mesh.", "Tunnelling between branches is in the conductivity, and is left out of the shares of the heat and of the medians.", "An element's sites are numbered in the order in which the structure lists them.", "Wavevectors q are in the reciprocal axes of the conventional cell.", "The remaining notes are on the crystal's structure and ground state.", "The gap in r²SCAN is typically 20 to 30% too narrow, by our tests."], "structure": {"cell": {"a": 6.165, "b": 6.194, "c": 12.251, "alpha": 99.39, "beta": 99.42, "gamma": 99.76}, "sites": [["Sc", "2i", 0.1051, 0.3227, 0.3192], ["Sc", "2i", 0.1071, 0.316, 0.821], ["Sc", "2i", 0.1778, 0.8586, 0.9456], ["Sc", "2i", 0.3626, 0.3954, 0.5938], ["Zr", "2i", 0.1855, 0.8587, 0.4435], ["Zr", "2i", 0.3605, 0.3882, 0.0946], ["Zr", "2i", 0.4937, 0.9958, 0.7513], ["O", "2i", 0.0744, 0.1766, 0.4599], ["O", "2i", 0.0807, 0.4291, 0.1596], ["O", "2i", 0.078, 0.4167, 0.659], ["O", "2i", 0.0834, 0.1807, 0.9618], ["O", "2i", 0.176, 0.8991, 0.7785], ["O", "2i", 0.1806, 0.9059, 0.2806], ["O", "2i", 0.3216, 0.5825, 0.4637], ["O", "2i", 0.3227, 0.5817, 0.9637], ["O", "2i", 0.4047, 0.0599, 0.0881], ["O", "2i", 0.4131, 0.0604, 0.5883], ["O", "2i", 0.4364, 0.326, 0.2886], ["O", "2i", 0.4405, 0.317, 0.7994]], "relaxed_in": "r²SCAN", "starting_structure": "a calculated one from the Materials Project"}, "values": {"conductivity_W_per_m_K": 3.6, "conductivity_by_axis_W_per_m_K": {"a": 3.3, "b": 3.8, "c": 3.4}, "principal_conductivities_W_per_m_K": [3.2, 3.3, 4.2], "isotopically_pure_conductivity_W_per_m_K": 3.6, "conductivity_in_100_nm_grains_W_per_m_K": 2.6, "conductivity_by_axis_within_one_100_nm_grain_W_per_m_K": {"a": 2.5, "b": 2.7, "c": 2.6}, "frequency_below_which_heat_is_carried_in_100_nm_grains_cm-1": {"50%": 74, "90%": 262}, "percent_of_heat_by_the_lowest_three_branches_in_100_nm_grains": 59, "lattice_thermal_diffusivity_mm2_per_s": 1.3, "isochoric_heat_capacity_MJ_per_m3_K": 2.69, "heat_carriers": {"median_free_path_nm": 41, "median_speed_km_per_s": 4.4, "median_lifetime_ps": 8.1, "percent_of_heat_capacity_that_carries_half_the_heat": 0.19}, "frequency_below_which_heat_is_carried_cm-1": {"50%": 59, "90%": 190}, "percent_of_heat_by_frequency_cm-1": {"0 to 50": 38, "50 to 100": 42, "100 to 150": 8, "150 to 200": 3, "200 to 250": 2, "250 to 300": 2, "300 to 350": 1, "over 350": 4}, "percent_of_heat_by_branch": {"1": 16, "2": 41, "3": 16, "4": 5, "5": 4, "6": 2, "7 to 114": 16}, "modes_that_carry_the_most_heat": [{"branch": 2, "at": "q = (0, 1/7, 0)", "equivalent_wavevectors": 2, "frequency_cm-1": 37, "speed_km_per_s": 4.7, "lifetime_ps": 43, "percent_of_heat": 7.5}, {"branch": 2, "at": "q = (1/7, 0, 0)", "equivalent_wavevectors": 2, "frequency_cm-1": 38, "speed_km_per_s": 4.7, "lifetime_ps": 42, "percent_of_heat": 7.3}, {"branch": 2, "at": "q = (0, 0, 1/3)", "equivalent_wavevectors": 2, "frequency_cm-1": 43, "speed_km_per_s": 4.6, "lifetime_ps": 32, "percent_of_heat": 6.9}, {"branch": 3, "at": "q = (0, 1/7, 0)", "equivalent_wavevectors": 2, "frequency_cm-1": 60, "speed_km_per_s": 7.2, "lifetime_ps": 14, "percent_of_heat": 5.9}, {"branch": 2, "at": "q = (1/7, 0, −1/3)", "equivalent_wavevectors": 2, "frequency_cm-1": 51, "speed_km_per_s": 4.5, "lifetime_ps": 21, "percent_of_heat": 4.0}, {"branch": 2, "at": "q = (1/7, −1/7, 0)", "equivalent_wavevectors": 2, "frequency_cm-1": 47, "speed_km_per_s": 4.6, "lifetime_ps": 23, "percent_of_heat": 4.0}, {"branch": 2, "at": "q = (0, 1/7, −1/3)", "equivalent_wavevectors": 2, "frequency_cm-1": 52, "speed_km_per_s": 4.4, "lifetime_ps": 20, "percent_of_heat": 3.7}, {"branch": 1, "at": "q = (0, 1/7, 0)", "equivalent_wavevectors": 2, "frequency_cm-1": 34, "speed_km_per_s": 4.4, "lifetime_ps": 19, "percent_of_heat": 3.0}], "heat_capacity_weighted_anharmonic_linewidth_percent_of_frequency": 3.4, "cubic_forces_at_classical_thermal_displacements_percent_of_harmonic": 13, "four_phonon_percent_of_heat_carrying_phonons_scattering": 14, "tunnelling_percent_of_conductivity": 27}, "ground_state": {"method": "r²SCAN", "program": "dft", "energy_above_hull_meV_per_atom": 20, "magnetic_order": "none"}, "notes_on_the_results": {"notes": ["The direction of the lowest principal value lies 20° from a.", "The conductivity would be 14% higher without four-phonon scattering, and unchanged in the relaxation-time approximation.", "Our own correction for the longest sound waves, which phono3py's mesh samples poorly, gives 18% of the conductivity.", "The grains' walls are taken to scatter every phonon. The conductivity in grains includes 0.97 W/(m K) of tunnelling, which was calculated again with the walls' scattering added to the modes' widths. The values by axis within one grain include tunnelling.", "Tunnelling isn't calculated again for the mean values without four-phonon scattering and with one isotope of each element, but is held at 0.97 W/(m K).", "By the fitted force constants, the lowest optical mode at Γ is 101 cm⁻¹, with 51% of its kinetic energy on Zr (22% on Zr3 and 17% on Zr2), 26% on Sc and 23% on O; and the lowest mode of the waves that double the cell, at q = (0, 0, 1/2), is 55 cm⁻¹, with 44% of its kinetic energy on Zr (26% on Zr2 and 15% on Zr3), 29% on O and 27% on Sc (12% on Sc3). A mode can be low because its atoms are heavy, so these shares needn't show which atom is held most loosely.", "A separate calculation of its harmonic spectrum, by frozen waves, found no imaginary mode at its own wavevectors."]}, "run_times": {"this_property": ["Drawing of randomly displaced supercells: 8 s on 4 vCPUs (AMD EPYC).", "r²SCAN single point, 146 runs: from 6 s (114 atoms, 2 k-points) to 41 s (190 atoms, 2 k-points) on 16 vCPUs, summing to 43 min.", "r²SCAN DFPT permittivity and Born charges with their ground state (38 atoms, 24 k-points, further k-points of its own for the field's response): 33 s on 16 vCPUs (AMD EPYC).", "phono3py and FourPhonon, phonon Boltzmann transport with three-phonon scattering and randomly sampled four-phonon processes, after a fit of force constants to given forces (38 atoms, 147 three-phonon q-points): 56 min on 32 vCPUs (AMD EPYC).", "Together these used 41 vCPU-hours."]}}